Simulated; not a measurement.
{"formula": "BaCdBe2Cl8", "space_group": "R-3", "property": "relaxed structure and formation energy", "method": {"name": "r²SCAN", "program": "dft", "known_error": "On oxides and halides in our tests, it missed measured formation enthalpies by 0.07 eV per atom and volumes by 1% on average. Its competing phases and elements may have used any of our builds. Put on one zero, their energies agreed within 0.13 meV per atom in nine of ten, but about one magnetic run in fifty ended in another state."}, "notes": ["A learned potential took the relaxation's first steps, and DFT finished it. No distortion of lower symmetry was looked for, except any that an order of spins or orbitals brings, so the crystal may be unstable against one.", "The hull is built from a list of measured and predicted phases of these elements, in the same method. Most of those were relaxed by a learned potential and then loosely by DFT, which in a few left the potential's cell as it was.", "A label such as Cl1 counts that element's sites, in the structure's order.", "The formation energy is relative to bcc Ba, hcp Cd, hcp Be and Cl₂ molecules.", "Our list of phases has no other structure of this formula, so none was compared.", "The gap of a halide in r²SCAN is typically 25 to 35% too narrow, by our tests."], "structure": {"cell": {"a": 6.044, "c": 26.05}, "sites": [["Ba", "3a", 0, 0, 0], ["Cd", "3b", 0, 0, 0.5], ["Be", "6c", 0, 0, 0.2499], ["Cl", "6c", 0, 0, 0.3272], ["Cl", "18f", 0.0056, 0.3548, 0.4397]], "relaxed_in": "r²SCAN", "before_relaxation": {"source": "a calculated one from the Alexandria database", "space_group": "R-3", "cell": {"a": 6.103, "c": 26.474}, "sites": [["Ba", "3a", 0, 0, 0], ["Cd", "3b", 0, 0, 0.5], ["Be", "6c", 0, 0, 0.2498], ["Cl", "6c", 0, 0, 0.326], ["Cl", "18f", 0.0082, 0.3562, 0.4395]]}}, "values": {"formation_energy_eV_per_atom": -1.892, "energy_above_hull_meV_per_atom": 22, "cohesive_energy_eV_per_atom": 3.65, "band_gap_eV": 4.76, "gap_is_direct": true, "least_direct_gap_eV": 4.76, "density_g_per_cm3": 3.33, "volume_Å3_per_atom": 22.89, "magnetic_order": "none", "dimensions_of_bonding": 3, "is_polar": false, "nearest_neighbours_Å": {"Be–Cl": 2.01, "Cd–Cl": 2.64, "Ba–Cl": 3.41}, "neighbours": {"Ba": "12 Cl (6 at 3.41 and 6 at 3.49 Å) [BaCl₁₂ cuboctahedron]", "Cd": "6 Cl at 2.64 Å [CdCl₆ octahedron]", "Be": "4 Cl (1 at 2.01 and 3 at 2.03 Å) [BeCl₄ tetrahedron]", "Cl1": "1 Be at 2.01 Å and 3 Ba at 3.49 Å", "Cl2": "1 Be at 2.03 Å, 1 Cd at 2.64 Å and 1 Ba at 3.41 Å"}, "lowest_mixture_of_other_formulas": [{"formula": "BaBeCl4", "space_group": "P2_1/c", "share_of_atoms": 0.5, "formation_energy_eV_per_atom": -2.314, "structure_is_by_analogy": true}, {"formula": "BeCl2", "space_group": "I4_1/acd", "share_of_atoms": 0.25, "formation_energy_eV_per_atom": -1.651, "structure_is_from": "the Materials Project"}, {"formula": "CdCl2", "space_group": "R-3m", "share_of_atoms": 0.25, "formation_energy_eV_per_atom": -1.378, "structure_is_from": "the Materials Project"}], "energy_above_that_mixture_meV_per_atom": 22}, "notes_on_the_results": {"notes": ["Through its 12 Cl, Ba shares edges with 6 Ba and 6 Be, and corners with 6 Cd. Through its 6 Cl, Cd shares corners with 6 Ba and 6 Be. Through its 4 Cl, Be shares edges with 3 Ba, and corners with 3 Cd.", "No moments survive from a start with parallel spins.", "The band gap is direct, at the zone-boundary point k = (0, 0.5, 1). The valence bands are as high at a point near k = (0.19, 0.38, 1.17), to within 0.01 eV. Here k is in the reciprocal axes of the conventional cell."]}, "run_times": {"relaxation_and_ground_state": ["The learned potential PET-MAD, first guess at the structure, which DFT may not use (12 atoms): 12 s on 4 vCPUs (Intel Xeon).", "r²SCAN single point, 2 runs (12 atoms): 17 s (32 k-points, spin-polarised) and 23 s (196 k-points) on 4 vCPUs (Intel Xeon).", "r²SCAN relaxation (12 atoms, 32 k-points, 4 steps): 13 s on 4 vCPUs (Intel Xeon).", "r²SCAN single point with band energies, 3 runs (12 atoms, 32 k-points): from 10 s (bands at 15 k-points) to 21 s (bands at 51 k-points) on 4 vCPUs (Intel Xeon), summing to 44 s.", "Together these used 7.3 vCPU-minutes."]}}